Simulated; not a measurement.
{"formula": "Hf2AuSi2", "space_group": "P4/mbm", "property": "orbital make-up of the electronic states", "method": {"name": "r²SCAN, with Löwdin's projections of the states", "program": "our DFT code", "known_error": "In our tests on 61 crystals, our DFT code and VASP agreed within 0.05 eV on a centre and 1 point on a share nine times in ten, but another choice of orbitals often changes a share by 10 to 60% of itself, and typically moves a centre by 0.1 eV, or by 0.3 for an early metal's d and 0.7 for a metal's p."}, "notes": ["Our DFT code projects the states on free atoms' orbitals, made orthogonal by Löwdin's method, and our own script averages over energy, so counts and shares are approximate.", "A shell's centre is the mean energy of the middle 80% of its filled states, over all its element's atoms, and its marks are the means around their 10% and 90% points. Its count includes its share of the bonds, so a formally empty shell has one too.", "Energies are from the Fermi level, and states are counted down to −12 eV, or −17 for Hf 5d and Si 3p. A shell may have gaps between its marks, so its centre is a mean and needn't be a level. Weight in a distant band can pull a mark far out, and the centre too.", "Densities of states are of both spins, and are converged to about 5%, except beside narrow peaks and in dips. Those at the Fermi level are averaged over about 0.1 eV, so beside a steep edge they take in its tail.", "The rest of the states lies in shells that aren't named, such as most elements' outer s, or in no orbital, as between the atoms. Most metals' empty p shells aren't projected on, so their neighbours' counts and shares take in part of that weight.", "These states are calculated without spin–orbit coupling, which would split Au 5d and Hf 5d."], "structure": {"cell": {"a": 6.612, "c": 3.851}, "sites": [["Hf", "4g", 0.1749, 0.6749, 0], ["Au", "2b", 0, 0, 0.5], ["Si", "4h", 0.3762, 0.8762, 0.5]], "relaxed_in": "r²SCAN", "starting_structure": "a calculated one from the Alexandria database"}, "values": {"filled_shells": {"Hf 5d": {"electrons_per_atom": 3.4, "centre_eV": -3.19, "lower_mark_eV": -8.0, "upper_mark_eV": -0.6}, "Au 5d": {"electrons_per_atom": 9.5, "centre_eV": -6.11, "lower_mark_eV": -7.4, "upper_mark_eV": -4.0}, "Si 3p": {"electrons_per_atom": 3.0, "centre_eV": -4.65, "lower_mark_eV": -8.3, "upper_mark_eV": -1.7}}, "states_at_the_fermi_level_per_eV_per_atom": 0.38, "mean_states_per_eV_per_atom_in_ranges_from_the_fermi_level": {"−1.5 to 0 eV": 0.33, "−0.3 to 0 eV": 0.3, "0 to 0.3 eV": 0.42, "0 to 1.5 eV": 0.55}, "shares_at_the_fermi_level_percent": {"Hf 5d": 75, "Si 3p": 11, "Au 5d": 6, "the rest": 8}, "states_at_the_fermi_level_per_eV_per_atom_of_its_element": {"Hf 5d": 0.71, "Au 5d": 0.12, "Si 3p": 0.11}}, "ground_state": {"method": "r²SCAN", "program": "our DFT code", "energy_above_hull_meV_per_atom": 57, "magnetic_order": "none"}, "notes_on_the_results": {"notes": ["Within 1.5 eV of the Fermi level the density of states, per eV and atom and averaged over about 0.1 eV, is highest (0.70) at +1.40 eV. Within 1.5 eV of the Fermi level it is lowest (0.22) at −0.75 eV."]}, "run_times": {"this_property": ["Our DFT code, r²SCAN single point with density of states (10 atoms, 324 k-points, 1,700-point k-mesh for the density of states): 22 s on 16 vCPUs (AMD EPYC)."]}}